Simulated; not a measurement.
{"formula": "Ca3Pd3Pt", "space_group": "Cmcm", "property": "relaxed structure and formation energy", "method": {"name": "r²SCAN", "program": "our DFT code", "known_error": "On alloys and other crystals with few anions or none in our tests, it missed measured formation enthalpies by 0.05 eV per atom and volumes by 1.5% on average. Its competing phases and elements may have used any of our builds. Put on one zero, their energies agreed within 0.13 meV per atom in nine of ten, but about one magnetic run in fifty ended in another state."}, "notes": ["A learned potential took the relaxation's first steps, and DFT finished it. No distortion of lower symmetry was looked for, except any that an order of spins or orbitals brings, so the crystal may be unstable against one.", "The values with spin–orbit coupling rest on a further run, with no atom moved. All the others leave it out. In our tests on six compounds, our DFT code and VASP differed by 0.01 eV per atom on average in the coupling's effect on the formation energy.", "The hull is built from a list of measured and predicted phases of these elements, in the same method. Most of those were relaxed by a learned potential and then loosely by DFT, which in a few left the potential's cell as it was.", "In our tests the cohesive energies of 22 transition metals missed by 0.4 eV per atom on average, and a compound carries its elements' errors in proportion.", "The states at the Fermi level are averaged over about 0.1 eV.", "A label such as Ca1 counts that element's sites, in the structure's order.", "The formation energy is relative to fcc Ca, fcc Pd (ferromagnetic in r²SCAN, unlike the real metal; the moments lower that metal by about 10 meV per Pd atom) and fcc Pt.", "Our list of phases has no other structure of this formula, so none was compared."], "values": {"formation_energy_eV_per_atom": -0.714, "energy_above_hull_meV_per_atom": 72, "cohesive_energy_eV_per_atom": 4.18, "band_gap_eV": 0.0, "states_at_fermi_level_per_eV_per_atom": 0.42, "unenhanced_sommerfeld_coefficient_mJ_per_K2_per_mol_of_atoms": 0.99, "density_g_per_cm3": 6.91, "volume_Å3_per_atom": 21.78, "magnetic_order": "none", "formation_energy_with_spin_orbit_eV_per_atom": -0.7, "band_gap_with_spin_orbit_eV": 0.0, "states_at_fermi_level_with_spin_orbit_per_eV_per_atom": 0.42, "dimensions_of_bonding": 3, "is_polar": false, "nearest_neighbours_Å": {"Pd–Pd": 2.62, "Pd–Pt": 2.65, "Ca–Pd": 2.88}, "neighbours": {"Ca1": "7 Pd (1 at 2.88, 2 at 3.12 and 4 at 3.19 Å), 2 Pt at 3.39 Å and 6 Ca (2 at 3.54 and 4 at 3.74 Å)", "Ca2": "6 Pd at 2.89 to 3.10 Å, 3 Pt (1 at 3.21 and 2 at 3.36 Å) and 5 Ca (1 at 3.54, 2 at 3.55 and 2 at 3.74 Å)", "Pd1": "2 Pd at 2.62 Å and 7 Ca (1 at 2.88, 4 at 3.10 and 2 at 3.12 Å)", "Pd2": "2 Pd at 2.62 and 2.88 Å, 2 Pt at 2.65 Å and 6 Ca at 2.89 to 3.19 Å", "Pt": "4 Pd at 2.65 Å and 8 Ca (2 at 3.21, 4 at 3.36 and 2 at 3.39 Å) [distorted icosahedron]"}, "lowest_mixture_of_other_formulas": [{"formula": "CaPd2", "space_group": "Fd-3m", "share_of_atoms": 0.643, "formation_energy_eV_per_atom": -0.716, "structure_is_from": "the Materials Project"}, {"formula": "Ca3Pt2", "space_group": "R-3", "share_of_atoms": 0.357, "formation_energy_eV_per_atom": -0.911, "structure_is_from": "the Materials Project"}], "energy_above_that_mixture_meV_per_atom": 72}, "structure": {"cell": {"a": 4.436, "b": 10.133, "c": 13.568}, "sites": [["Ca", "4c", 0, 0.0048, 0.25], ["Ca", "8f", 0, 0.2882, 0.098], ["Pd", "4c", 0, 0.7207, 0.25], ["Pd", "8f", 0, 0.4238, 0.5897], ["Pt", "4a", 0, 0, 0]], "relaxed_in": "r²SCAN", "before_relaxation": {"source": "a calculated one from the Alexandria database", "space_group": "Cmcm", "cell": {"a": 4.473, "b": 10.233, "c": 13.61}, "sites": [["Ca", "4c", 0, 0.0075, 0.25], ["Ca", "8f", 0, 0.2891, 0.0982], ["Pd", "4c", 0, 0.7252, 0.25], ["Pd", "8f", 0, 0.4231, 0.5905], ["Pt", "4a", 0, 0, 0]]}}, "notes_on_the_results": {"notes": ["No lower state came from starting with parallel spins."]}, "run_times": {"relaxation_and_ground_state": ["The learned potential PET-MAD, first guess at the structure, which DFT may not use (14 atoms): 11 s on 4 vCPUs (AMD EPYC).", "Our DFT code, r²SCAN single point, 2 runs (14 atoms): 27 s (120 k-points, light settings) and 34 s (30 k-points, spin-polarised) on 4 vCPUs (Intel Xeon).", "Our DFT code, r²SCAN single point, 3 runs (14 atoms): from 14 s to 19 s (both of those: 120 k-points, spin-polarised, light settings) on 16 vCPUs (Intel Xeon), summing to 48 s.", "Our DFT code, r²SCAN relaxation (14 atoms, 180 k-points, 5 steps): 19 s on 16 vCPUs (Intel Xeon).", "Our DFT code, r²SCAN single point with band energies (14 atoms, 160 k-points, bands at 147 k-points): 35 s on 16 vCPUs (Intel Xeon).", "Our DFT code, r²SCAN single point with density of states (14 atoms, 96 k-points, 768-point k-mesh for the density of states): 20 s on 16 vCPUs (Intel Xeon).", "Our DFT code, r²SCAN+SOC single point with density of states (14 atoms, 96 k-points, 768-point k-mesh for the density of states): 44 s on 16 vCPUs (AMD EPYC).", "Together these used 49 vCPU-minutes."]}}